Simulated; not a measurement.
{"material": "amorphous Si₁O₁.₇₁N₀.₁₉ on Si", "family": "amorphous insulators on silicon, germanium and other cubic channels", "design": {"channel": "Si", "host": "Si", "guest": null, "share": 0.4, "nitrogen": 0.1}, "what": "one periodic stack of amorphous Si₁O₁.₇₁N₀.₁₉ and Si(001), with two interfaces", "formula": "N10O91Si133", "method": "A stack is periodic, with two abrupt interfaces on Si(001), and has no native oxide, interlayer, hydrogen or fixed charge. The insulator has just enough extra anions to take the electrons of the faces' cut bonds. The insulator was melted and quenched between the faces by the learned potential PET-MAD, with every mass set to 25 u, under restraints that keep the channel whole, its back bonds free of anions, the anions apart and the film unpolarised. Then r²SCAN relaxed it for up to about eight steps at one k-point, with the channel's inner planes held, and lined up the two sides by the potentials at their atoms. The insulator's edges are medians over 6 cells of the glass alone, which PET-MAD quenched and r²SCAN relaxed. They are from PBE0 with 1/ε∞ of exact exchange, in one snapshot of PET-MAD's zero-point and 300 K vibrations. The channel's edges are HSE06's at r²SCAN's lattice, with the valence edge raised as spin–orbit coupling raises r²SCAN's. The code is our DFT code, but for the channel's lattice and spin–orbit shift and the glass's ε∞, which are VASP's.", "check_against_measurements": {"summary": "This method failed its check, against internal photoemission from one group on 12 channels and photoemission from seven groups on silicon. Between channels, a change in the insulator's conduction edge over the channel's valence edge was 0.68 eV off (root mean square), where 0.5 was allowed and predicting no change gives 0.70. A change of insulator was 0.69 eV off for electrons, against 0.64, and 0.87 for holes, against 0.92. Without silica, both were about twice as far off as predicting no change. Against internal photoemission, the conduction edges of insulators other than silica lay 0.5 eV too low on silicon, on average, and 0.5 eV too high on germanium. Barriers for holes were 0.7 eV too high on average, and Al₂O₃'s and HfO₂'s on silicon 0.9 to 2.3 eV too high. Nine of the alloy channels weren't compared, SiGe among them. The channel's gap, which the barrier for electrons subtracts, is unchecked, as are the density, the permittivity and the bonds.", "properties": {}}, "caveats": ["The potential feels no long-range field, and it sets where the ions near the interface end up, and so the interface's dipole. Melting eight pairs again in r²SCAN moved their mean barriers by up to 0.7 eV, and the standard errors leave that out.", "A stack has a gap if r²SCAN gives it over 0.3 eV at its one k-point. The others are averaged in, and the mean is unsound if they are the majority.", "By our own rule, a cell is partly crystallised if its cations' strongest Bragg peak is over half a perfect crystal's. Glassy ones have 0.15 to 0.4 of it, and some lie between.", "The hybrid's gaps of these glasses can miss those of real films by about 2 eV either way. Silica's is 9.9 eV against a measured 8.9 (Afanas'ev and Stesmans, 2000)."], "against_photoemission": "This very pair wasn't compared. In the check's SiO₂ on Si, the insulator's conduction edge over the channel's valence edge is 0.11 eV below the median of 3 series of measurements (whose values span 0.2 eV), and the barrier for holes is 1.13 eV above the median of 5 series of measurements (whose values span 0.5 eV). Nitrogen moves the valence edge, and this design may miss by another amount.", "this_stack": {"electron_barrier_ev": 2.232, "hole_barrier_ev": 5.197, "r2scan_gap_at_one_k_point_ev": 1.121}, "mean_of_all_stacks": {"electron_barrier_ev": 2.568, "hole_barrier_ev": 4.861, "percent_with_a_gap": 100.0}, "partly_crystallised": false, "strongest_bragg_peak_of_the_cations": 0.161, "mean_atom_of_the_channel_faces": {"bonds_to_insulator_anions": 1.938, "bonds_to_insulator_cations": 0.062, "bonds_along_the_face": 0.125, "share_with_under_four_bonds": 0.0}, "largest_force_left_ev_angstrom": 0.12, "quench_ps": 13.8, "structure_from_learned_potential": {"lattice_angstrom": [[10.88, 0.0, 0.0], [0.0, 10.88, 0.0], [0.0, 0.0, 31.972]], "sites_fractional": [["Si", 0.0288, 0.0178, 0.4252], ["Si", 0.2189, 0.2397, 0.4303], ["Si", 0.9536, 0.4748, 0.4219], ["Si", 0.2649, 0.7985, 0.4286], ["Si", 0.4754, 0.9937, 0.4186], ["Si", 0.7658, 0.2542, 0.4258], ["Si", 0.511, 0.5344, 0.4269], ["Si", 0.7171, 0.7446, 0.4316], ["Si", 0.1145, 0.3766, 0.3846], ["Si", 0.3609, 0.1373, 0.3826], ["Si", 0.1279, 0.883, 0.3798], ["Si", 0.3637, 0.6361, 0.3865], ["Si", 0.6152, 0.3729, 0.3878], ["Si", 0.8778, 0.1202, 0.3835], ["Si", 0.6207, 0.876, 0.3821], ["Si", 0.8605, 0.6355, 0.3853], ["Si", 0.9995, 0.2478, 0.3403], ["Si", 0.2515, 0.005, 0.3383], ["Si", 0.9976, 0.7488, 0.3418], ["Si", 0.2473, 0.5008, 0.343], ["Si", 0.4976, 0.2525, 0.3415], ["Si", 0.7507, 0.9977, 0.3409], ["Si", 0.4956, 0.7491, 0.3405], ["Si", 0.7433, 0.4997, 0.3425], ["Si", 0.125, 0.125, 0.2978], ["Si", 0.375, 0.375, 0.2978], ["Si", 0.125, 0.625, 0.2978], ["Si", 0.375, 0.875, 0.2978], ["Si", 0.625, 0.125, 0.2978], ["Si", 0.875, 0.375, 0.2978], ["Si", 0.625, 0.625, 0.2978], ["Si", 0.875, 0.875, 0.2978], ["Si", 0.0, 0.0, 0.2552], ["Si", 0.25, 0.25, 0.2552], ["Si", 0.0, 0.5, 0.2552], ["Si", 0.25, 0.75, 0.2552], ["Si", 0.5, 0.0, 0.2552], ["Si", 0.75, 0.25, 0.2552], ["Si", 0.5, 0.5, 0.2552], ["Si", 0.75, 0.75, 0.2552], ["Si", 0.125, 0.375, 0.2127], ["Si", 0.375, 0.125, 0.2127], ["Si", 0.125, 0.875, 0.2127], ["Si", 0.375, 0.625, 0.2127], ["Si", 0.625, 0.375, 0.2127], ["Si", 0.875, 0.125, 0.2127], ["Si", 0.625, 0.875, 0.2127], ["Si", 0.875, 0.625, 0.2127], ["Si", 0.0, 0.25, 0.1701], ["Si", 0.25, 0.0, 0.1701], ["Si", 0.0, 0.75, 0.1701], ["Si", 0.25, 0.5, 0.1701], ["Si", 0.5, 0.25, 0.1701], ["Si", 0.75, 0.0, 0.1701], ["Si", 0.5, 0.75, 0.1701], ["Si", 0.75, 0.5, 0.1701], ["Si", 0.125, 0.125, 0.1276], ["Si", 0.375, 0.375, 0.1276], ["Si", 0.125, 0.625, 0.1276], ["Si", 0.375, 0.875, 0.1276], ["Si", 0.625, 0.125, 0.1276], ["Si", 0.875, 0.375, 0.1276], ["Si", 0.625, 0.625, 0.1276], ["Si", 0.875, 0.875, 0.1276], ["Si", 0.9995, 0.0033, 0.0847], ["Si", 0.2592, 0.2452, 0.0838], ["Si", 0.0132, 0.4796, 0.0882], ["Si", 0.2502, 0.7576, 0.0845], ["Si", 0.5101, 0.9912, 0.0867], ["Si", 0.7472, 0.2569, 0.0846], ["Si", 0.5014, 0.4966, 0.0818], ["Si", 0.7721, 0.7379, 0.0819], ["Si", 0.1238, 0.3559, 0.0406], ["Si", 0.4091, 0.1373, 0.045], ["Si", 0.1481, 0.9101, 0.0421], ["Si", 0.3709, 0.6249, 0.0417], ["Si", 0.64, 0.3857, 0.0355], ["Si", 0.8683, 0.1248, 0.0447], ["Si", 0.6391, 0.867, 0.0436], ["Si", 0.9219, 0.6023, 0.0394], ["Si", 0.9709, 0.2504, 0.9974], ["Si", 0.3153, 0.0008, 0.0002], ["Si", 0.0744, 0.7826, 0.9919], ["Si", 0.1944, 0.537, 0.0097], ["Si", 0.5701, 0.2051, 0.0008], ["Si", 0.717, 0.0312, 0.0039], ["Si", 0.4861, 0.7737, 0.0019], ["Si", 0.8016, 0.4841, 0.9935], ["Si", 0.8647, 0.6321, 0.9124], ["O", 0.1438, 0.8571, 0.7971], ["O", 0.5261, 0.2154, 0.9513], ["O", 0.3578, 0.3961, 0.5496], ["O", 0.1543, 0.3829, 0.6875], ["Si", 0.0527, 0.5713, 0.5094], ["O", 0.6353, 0.1888, 0.8553], ["O", 0.1423, 0.4963, 0.7586], ["Si", 0.2729, 0.8006, 0.7807], ["O", 0.8526, 0.1865, 0.8859], ["Si", 0.1228, 0.6217, 0.7344], ["O", 0.0357, 0.6373, 0.8184], ["Si", 0.9431, 0.5257, 0.8313], ["O", 0.3771, 0.1262, 0.7676], ["O", 0.1325, 0.1145, 0.6523], ["O", 0.0799, 0.3703, 0.9274], ["O", 0.7164, 0.5771, 0.7114], ["O", 0.3617, 0.8368, 0.8854], ["O", 0.9957, 0.9254, 0.464], ["O", 0.862, 0.3644, 0.438], ["Si", 0.0466, 0.3912, 0.5737], ["Si", 0.398, 0.165, 0.9304], ["Si", 0.2609, 0.1594, 0.74], ["Si", 0.9734, 0.1273, 0.9082], ["O", 0.8466, 0.8695, 0.5348], ["O", 0.4514, 0.5342, 0.4758], ["O", 0.0833, 0.1813, 0.8779], ["O", 0.3851, 0.8845, 0.4352], ["O", 0.1257, 0.4591, 0.6099], ["O", 0.9531, 0.3009, 0.5969], ["O", 0.82, 0.7754, 0.9105], ["O", 0.7785, 0.0147, 0.8314], ["O", 0.9007, 0.4946, 0.6743], ["N", 0.2339, 0.7271, 0.7356], ["O", 0.4796, 0.5687, 0.703], ["Si", 0.395, 0.372, 0.5982], ["O", 0.3759, 0.8694, 0.0131], ["O", 0.6852, 0.3864, 0.6578], ["Si", 0.5304, 0.0837, 0.8587], ["O", 0.2691, 0.3086, 0.4733], ["Si", 0.2451, 0.3857, 0.5163], ["O", 0.6805, 0.8334, 0.5813], ["O", 0.7577, 0.3523, 0.7321], ["O", 0.1941, 0.2689, 0.7644], ["N", 0.7329, 0.8673, 0.6681], ["O", 0.3528, 0.7292, 0.6573], ["Si", 0.1351, 0.7072, 0.9081], ["O", 0.7903, 0.5598, 0.9489], ["N", 0.3582, 0.4915, 0.6347], ["O", 0.763, 0.3095, 0.5482], ["O", 0.9395, 0.8309, 0.9766], ["Si", 0.5885, 0.6711, 0.8239], ["O", 0.5952, 0.725, 0.5222], ["O", 0.4125, 0.1559, 0.8794], ["O", 0.9971, 0.1624, 0.9568], ["O", 0.2026, 0.8079, 0.4753], ["O", 0.7609, 0.9804, 0.957], ["Si", 0.7761, 0.159, 0.8435], ["O", 0.0879, 0.8056, 0.8736], ["O", 0.7336, 0.1697, 0.4668], ["O", 0.6814, 0.7842, 0.8193], ["N", 0.5496, 0.0025, 0.7192], ["Si", 0.6971, 0.8478, 0.5263], ["N", 0.5476, 0.3353, 0.5935], ["O", 0.1349, 0.3157, 0.5419], ["O", 0.1959, 0.5259, 0.5091], ["O", 0.2519, 0.6322, 0.8898], ["O", 0.3079, 0.2588, 0.6156], ["Si", 0.5898, 0.6238, 0.7317], ["Si", 0.6338, 0.2681, 0.6322], ["Si", 0.1023, 0.0028, 0.6851], ["O", 0.9242, 0.9405, 0.6103], ["O", 0.5159, 0.074, 0.4587], ["Si", 0.4466, 0.9036, 0.9204], ["O", 0.6205, 0.4825, 0.5267], ["N", 0.6377, 0.6152, 0.4469], ["O", 0.1229, 0.1272, 0.4425], ["Si", 0.2299, 0.752, 0.6825], ["Si", 0.7665, 0.4483, 0.6934], ["N", 0.5085, 0.6405, 0.8645], ["Si", 0.4479, 0.6132, 0.655], ["Si", 0.4675, 0.0102, 0.7661], ["O", 0.0712, 0.9342, 0.5407], ["O", 0.5305, 0.9275, 0.6361], ["O", 0.0009, 0.5356, 0.4646], ["O", 0.552, 0.1738, 0.6591], ["O", 0.9795, 0.6628, 0.729], ["O", 0.1646, 0.8755, 0.6686], ["O", 0.3194, 0.7061, 0.8157], ["O", 0.2517, 0.5021, 0.9626], ["O", 0.9817, 0.4998, 0.547], ["Si", 0.6181, 0.3434, 0.5443], ["Si", 0.8418, 0.2198, 0.578], ["O", 0.6421, 0.9925, 0.5217], ["O", 0.3111, 0.2221, 0.6975], ["Si", 0.367, 0.6981, 0.8646], ["Si", 0.2745, 0.1643, 0.6524], ["Si", 0.1035, 0.3303, 0.8779], ["O", 0.5595, 0.2315, 0.517], ["O", 0.3544, 0.04, 0.6557], ["Si", 0.2302, 0.386, 0.9324], ["N", 0.3646, 0.0179, 0.9481], ["O", 0.9135, 0.8365, 0.8133], ["Si", 0.8668, 0.8934, 0.9376], ["Si", 0.0447, 0.7865, 0.8261], ["O", 0.1683, 0.7771, 0.9516], ["O", 0.5801, 0.5909, 0.7815], ["O", 0.0142, 0.6228, 0.9182], ["O", 0.5056, 0.7995, 0.9514], ["Si", 0.7801, 0.8899, 0.8045], ["O", 0.9294, 0.7378, 0.6504], ["O", 0.0287, 0.7147, 0.5155], ["O", 0.0219, 0.4063, 0.8454], ["N", 0.0623, 0.6357, 0.0114], ["O", 0.8433, 0.5716, 0.8661], ["Si", 0.9685, 0.6263, 0.6789], ["O", 0.9585, 0.9654, 0.6889], ["O", 0.5685, 0.6795, 0.6347], ["O", 0.5305, 0.0192, 0.8122], ["O", 0.9548, 0.9797, 0.9088], ["O", 0.1662, 0.0463, 0.7291], ["O", 0.8954, 0.1036, 0.5534], ["N", 0.1368, 0.6135, 0.6759], ["O", 0.2481, 0.3753, 0.8808], ["Si", 0.4992, 0.0368, 0.6681], ["Si", 0.2026, 0.48, 0.6516], ["O", 0.9791, 0.3184, 0.7431], ["Si", 0.1173, 0.3642, 0.7368], ["O", 0.7491, 0.1857, 0.6161], ["Si", 0.6172, 0.1117, 0.4929], ["Si", 0.8837, 0.8821, 0.6541], ["Si", 0.8555, 0.3431, 0.7699], ["O", 0.554, 0.9748, 0.8933], ["O", 0.2964, 0.2611, 0.9492], ["Si", 0.6288, 0.8204, 0.6268], ["Si", 0.0745, 0.8473, 0.4988], ["Si", 0.6659, 0.8917, 0.7166], ["O", 0.736, 0.8276, 0.4726], ["O", 0.8756, 0.3578, 0.9824], ["O", 0.7612, 0.9162, 0.7549], ["O", 0.8633, 0.4771, 0.7921], ["O", 0.8241, 0.2388, 0.8038], ["O", 0.3806, 0.8908, 0.768], ["Si", 0.9333, 0.9605, 0.5601], ["O", 0.5878, 0.7699, 0.7289], ["Si", 0.5779, 0.5975, 0.4974]]}, "structure_after_r2scan": {"lattice_angstrom": [[10.88, 0.0, 0.0], [0.0, 10.88, 0.0], [0.0, 0.0, 31.972]], "sites_fractional": [["Si", 0.0293, 0.017, 0.4241], ["Si", 0.2192, 0.2367, 0.4292], ["Si", 0.9535, 0.471, 0.4214], ["Si", 0.2668, 0.7965, 0.4269], ["Si", 0.4749, 0.9917, 0.418], ["Si", 0.7651, 0.2522, 0.4248], ["Si", 0.5107, 0.5309, 0.4256], ["Si", 0.7179, 0.7415, 0.4303], ["Si", 0.1151, 0.3753, 0.3846], ["Si", 0.3613, 0.1356, 0.3824], ["Si", 0.128, 0.8817, 0.3793], ["Si", 0.3637, 0.6338, 0.3862], ["Si", 0.6142, 0.3705, 0.3875], ["Si", 0.8768, 0.1183, 0.3833], ["Si", 0.6212, 0.8756, 0.3821], ["Si", 0.8622, 0.6333, 0.3852], ["Si", 0.999, 0.2465, 0.3402], ["Si", 0.2512, 0.0045, 0.3379], ["Si", 0.9976, 0.7477, 0.3413], ["Si", 0.247, 0.4998, 0.3424], ["Si", 0.4974, 0.251, 0.3409], ["Si", 0.7502, 0.9969, 0.3403], ["Si", 0.4954, 0.7492, 0.3404], ["Si", 0.7431, 0.4989, 0.3422], ["Si", 0.125, 0.125, 0.2978], ["Si", 0.375, 0.375, 0.2978], ["Si", 0.125, 0.625, 0.2978], ["Si", 0.375, 0.875, 0.2978], ["Si", 0.625, 0.125, 0.2978], ["Si", 0.875, 0.375, 0.2978], ["Si", 0.625, 0.625, 0.2978], ["Si", 0.875, 0.875, 0.2978], ["Si", 0.0, 0.0, 0.2552], ["Si", 0.25, 0.25, 0.2552], ["Si", 0.0, 0.5, 0.2552], ["Si", 0.25, 0.75, 0.2552], ["Si", 0.5, 0.0, 0.2552], ["Si", 0.75, 0.25, 0.2552], ["Si", 0.5, 0.5, 0.2552], ["Si", 0.75, 0.75, 0.2552], ["Si", 0.125, 0.375, 0.2127], ["Si", 0.375, 0.125, 0.2127], ["Si", 0.125, 0.875, 0.2127], ["Si", 0.375, 0.625, 0.2127], ["Si", 0.625, 0.375, 0.2127], ["Si", 0.875, 0.125, 0.2127], ["Si", 0.625, 0.875, 0.2127], ["Si", 0.875, 0.625, 0.2127], ["Si", 0.0, 0.25, 0.1701], ["Si", 0.25, 0.0, 0.1701], ["Si", 0.0, 0.75, 0.1701], ["Si", 0.25, 0.5, 0.1701], ["Si", 0.5, 0.25, 0.1701], ["Si", 0.75, 0.0, 0.1701], ["Si", 0.5, 0.75, 0.1701], ["Si", 0.75, 0.5, 0.1701], ["Si", 0.125, 0.125, 0.1276], ["Si", 0.375, 0.375, 0.1276], ["Si", 0.125, 0.625, 0.1276], ["Si", 0.375, 0.875, 0.1276], ["Si", 0.625, 0.125, 0.1276], ["Si", 0.875, 0.375, 0.1276], ["Si", 0.625, 0.625, 0.1276], ["Si", 0.875, 0.875, 0.1276], ["Si", 0.9975, 0.0037, 0.0852], ["Si", 0.2574, 0.2465, 0.0839], ["Si", 0.0094, 0.482, 0.0877], ["Si", 0.2507, 0.7567, 0.0847], ["Si", 0.5079, 0.9922, 0.0865], ["Si", 0.7465, 0.2574, 0.0846], ["Si", 0.5, 0.497, 0.0819], ["Si", 0.7718, 0.7402, 0.0814], ["Si", 0.1206, 0.3556, 0.0406], ["Si", 0.4057, 0.1377, 0.0447], ["Si", 0.1438, 0.9084, 0.0433], ["Si", 0.3677, 0.6221, 0.0413], ["Si", 0.6362, 0.385, 0.0353], ["Si", 0.8653, 0.1231, 0.0445], ["Si", 0.636, 0.8674, 0.043], ["Si", 0.9167, 0.606, 0.0395], ["Si", 0.9659, 0.2514, 0.9979], ["Si", 0.3083, 0.0002, 0.0015], ["Si", 0.0714, 0.7837, 0.9921], ["Si", 0.1901, 0.5362, 0.0093], ["Si", 0.5668, 0.2044, 0.0006], ["Si", 0.7117, 0.0325, 0.0037], ["Si", 0.4805, 0.7749, 0.0024], ["Si", 0.7981, 0.4858, 0.9946], ["Si", 0.8604, 0.6326, 0.9128], ["O", 0.137, 0.8586, 0.7963], ["O", 0.5178, 0.2151, 0.9513], ["O", 0.3586, 0.3972, 0.549], ["O", 0.1436, 0.384, 0.6887], ["Si", 0.0531, 0.5683, 0.5086], ["O", 0.6231, 0.1896, 0.8548], ["O", 0.1387, 0.497, 0.76], ["Si", 0.2675, 0.8037, 0.7803], ["O", 0.8403, 0.1867, 0.8864], ["Si", 0.1179, 0.6209, 0.7352], ["O", 0.029, 0.6405, 0.8178], ["Si", 0.936, 0.5292, 0.8311], ["O", 0.3832, 0.1317, 0.7616], ["O", 0.135, 0.1077, 0.6483], ["O", 0.0709, 0.3729, 0.9265], ["O", 0.7143, 0.5739, 0.7111], ["O", 0.3554, 0.8391, 0.8857], ["O", 0.9951, 0.9241, 0.4631], ["O", 0.8615, 0.3614, 0.4379], ["Si", 0.0487, 0.3869, 0.573], ["Si", 0.389, 0.1649, 0.9311], ["Si", 0.2626, 0.1646, 0.7364], ["Si", 0.9634, 0.1292, 0.9079], ["O", 0.8459, 0.8608, 0.5354], ["O", 0.4517, 0.5297, 0.4747], ["O", 0.0708, 0.184, 0.8766], ["O", 0.3878, 0.8806, 0.435], ["O", 0.1265, 0.4515, 0.6103], ["O", 0.9555, 0.2944, 0.5954], ["O", 0.8152, 0.7757, 0.9109], ["O", 0.7679, 0.0187, 0.8295], ["O", 0.8986, 0.4924, 0.6733], ["N", 0.229, 0.7259, 0.736], ["O", 0.4775, 0.5638, 0.7042], ["Si", 0.3955, 0.3685, 0.5972], ["O", 0.3669, 0.867, 0.0123], ["O", 0.6841, 0.3827, 0.6575], ["Si", 0.5188, 0.0843, 0.8591], ["O", 0.2714, 0.3045, 0.4725], ["Si", 0.247, 0.3833, 0.515], ["O", 0.6774, 0.8282, 0.5811], ["O", 0.7591, 0.3501, 0.7315], ["O", 0.1994, 0.2708, 0.7634], ["N", 0.7336, 0.8621, 0.6678], ["O", 0.3518, 0.7232, 0.6588], ["Si", 0.1318, 0.7082, 0.9082], ["O", 0.7871, 0.5589, 0.9489], ["N", 0.3568, 0.4848, 0.6356], ["O", 0.7644, 0.3063, 0.5476], ["O", 0.9378, 0.8346, 0.9762], ["Si", 0.5848, 0.6718, 0.824], ["O", 0.5953, 0.7195, 0.5215], ["O", 0.4009, 0.1556, 0.8798], ["O", 0.9894, 0.165, 0.9563], ["O", 0.203, 0.8053, 0.4738], ["O", 0.7548, 0.9811, 0.9568], ["Si", 0.7644, 0.1613, 0.8438], ["O", 0.0869, 0.8078, 0.8736], ["O", 0.7319, 0.1672, 0.4658], ["O", 0.6768, 0.7855, 0.8189], ["N", 0.5527, 0.9982, 0.7192], ["Si", 0.6969, 0.8422, 0.5249], ["N", 0.5487, 0.3334, 0.5928], ["O", 0.1381, 0.3129, 0.5413], ["O", 0.1961, 0.5224, 0.5075], ["O", 0.2475, 0.6333, 0.889], ["O", 0.3118, 0.2503, 0.6124], ["Si", 0.5885, 0.6203, 0.732], ["Si", 0.6346, 0.2647, 0.6313], ["Si", 0.1029, 0.0016, 0.683], ["O", 0.9252, 0.937, 0.6095], ["O", 0.5139, 0.0706, 0.4587], ["Si", 0.439, 0.9052, 0.9211], ["O", 0.622, 0.4774, 0.5251], ["N", 0.6363, 0.6129, 0.4455], ["O", 0.1233, 0.1251, 0.4423], ["Si", 0.228, 0.7485, 0.6829], ["Si", 0.7654, 0.4458, 0.6927], ["N", 0.5032, 0.6429, 0.8641], ["Si", 0.4466, 0.6071, 0.6559], ["Si", 0.4652, 0.0104, 0.7649], ["O", 0.0707, 0.9302, 0.5396], ["O", 0.5294, 0.9215, 0.637], ["O", 0.9974, 0.5325, 0.4646], ["O", 0.5542, 0.1697, 0.6586], ["O", 0.9747, 0.6596, 0.7283], ["O", 0.1661, 0.8727, 0.6684], ["O", 0.3166, 0.7125, 0.8156], ["O", 0.2448, 0.5034, 0.9614], ["O", 0.985, 0.4978, 0.5473], ["Si", 0.6193, 0.3396, 0.5434], ["Si", 0.8426, 0.2152, 0.5768], ["O", 0.6434, 0.9874, 0.5207], ["O", 0.305, 0.2301, 0.6934], ["Si", 0.3626, 0.7012, 0.8647], ["Si", 0.276, 0.1599, 0.6499], ["Si", 0.0947, 0.3322, 0.8774], ["O", 0.5603, 0.2254, 0.5175], ["O", 0.3564, 0.0379, 0.6582], ["Si", 0.2213, 0.3863, 0.932], ["N", 0.3565, 0.0182, 0.9488], ["O", 0.9083, 0.8409, 0.8162], ["Si", 0.8617, 0.8948, 0.9377], ["Si", 0.0404, 0.7892, 0.8266], ["O", 0.1651, 0.7777, 0.9515], ["O", 0.5805, 0.5895, 0.7819], ["O", 0.0101, 0.624, 0.9172], ["O", 0.4995, 0.8008, 0.9516], ["Si", 0.776, 0.8912, 0.8047], ["O", 0.9299, 0.7342, 0.6493], ["O", 0.0309, 0.712, 0.5145], ["O", 0.0145, 0.4088, 0.8444], ["N", 0.058, 0.6352, 0.0104], ["O", 0.8365, 0.5736, 0.8661], ["Si", 0.9676, 0.6231, 0.6781], ["O", 0.9595, 0.9632, 0.6875], ["O", 0.5667, 0.6741, 0.6354], ["O", 0.5168, 0.0187, 0.8126], ["O", 0.947, 0.9815, 0.9079], ["O", 0.1655, 0.0526, 0.7263], ["O", 0.8929, 0.0976, 0.5523], ["N", 0.135, 0.611, 0.676], ["O", 0.2393, 0.3758, 0.8802], ["Si", 0.502, 0.0331, 0.6686], ["Si", 0.2001, 0.4755, 0.6524], ["O", 0.9788, 0.3148, 0.7476], ["Si", 0.1139, 0.3646, 0.7384], ["O", 0.7501, 0.1828, 0.6153], ["Si", 0.6172, 0.1073, 0.4921], ["Si", 0.8839, 0.8787, 0.6531], ["Si", 0.8508, 0.345, 0.771], ["O", 0.5459, 0.9769, 0.8937], ["O", 0.2866, 0.2615, 0.9488], ["Si", 0.6277, 0.8146, 0.6266], ["Si", 0.0751, 0.8446, 0.4971], ["Si", 0.667, 0.8865, 0.7164], ["O", 0.7379, 0.8211, 0.4722], ["O", 0.8717, 0.3595, 0.9829], ["O", 0.7625, 0.9106, 0.7546], ["O", 0.857, 0.4817, 0.7914], ["O", 0.8124, 0.2445, 0.8051], ["O", 0.3708, 0.8965, 0.7653], ["Si", 0.9329, 0.9549, 0.5589], ["O", 0.586, 0.7664, 0.7285], ["Si", 0.5785, 0.5929, 0.4958]]}, "definitions": "The barrier for holes is the channel's valence edge less the insulator's, and that for electrons is the insulator's conduction edge less the channel's. By our own rule, the glass's valence edge passes over one filled level for every 20 anions, which in oxides usually puts it 0.2 to 0.7 eV under the highest, and with nitrogen can put it further. Its conduction edge passes over up to as many empty levels that are spread over fewer than ten atoms.", "run_times": ["r²SCAN and HSE06 on the channel's crystal in our DFT code (8 atoms): 26 s on 16 vCPUs (Intel Xeon).", "melt, quench and vibrations of the glass with PET-MAD, 6 runs (119 atoms): 1,652 to 2,579 s each on 4 vCPUs (AMD EPYC).", "r²SCAN relaxation of the glass in our DFT code, 6 runs (119 atoms): 101 to 241 s each on 16 vCPUs (AMD EPYC, Intel Xeon).", "levels of the glass in our DFT code, once with HSE06 and twice with dielectric-dependent PBE0, 6 runs (119 atoms): 208 to 285 s each on 16 vCPUs (AMD EPYC).", "melt and quench of the insulator on the channel with PET-MAD, 10 runs (234 atoms): 752 to 1,175 s each on 16 vCPUs (AMD EPYC, Intel Xeon).", "r²SCAN relaxation of the stack in our DFT code, 10 runs (234 atoms): 81 to 253 s each on 16 vCPUs (AMD EPYC, Intel Xeon)."]}